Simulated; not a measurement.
{"formula": "ZnCoPuO6", "space_group": "P-31c", "property": "band gap", "method": {"name": "HSE06, without phonons or spin–orbit coupling", "program": "dft", "known_error": "We have no test on such magnets, and in our tests on four magnetic dioxides of actinides HSE06 missed the measured gap by 0.3 eV on average."}, "notes": ["The least direct gap is taken within one spin.", "If this gap lies between the filled and the empty d levels of Co, HSE06 may overstate it, since in pyrite it sets such levels over 1 eV farther apart than GW does (Zhang and Jiang, 2021, Front. Chem. 9, 747972).", "Spin–orbit coupling, which is left out, splits a partly filled f shell, and may change this gap markedly.", "The remaining notes are on the crystal's structure and ground state.", "A partly filled 5f shell has several states in r²SCAN, and a calculation can end in one that is up to 0.1 eV per atom above the lowest, with another gap and another ranking of the magnetic orders.", "r²SCAN puts the filled 5f levels of plutonium too high and the empty ones too low, so the real gap may be much wider than r²SCAN's, as it was by 1.5 to 2 eV in our tests of three dioxides.", "r²SCAN+U can choose the wrong magnetic order, or give one to a crystal that really has none."], "caution": "The crystal's structure or ground state is in some doubt; see the notes after the results.", "structure": {"cell": {"a": 5.012, "c": 9.059}, "sites": [["Zn", "2b", 0, 0, 0], ["Co", "2c", "1/3", "2/3", 0.25], ["Pu", "2d", "2/3", "1/3", 0.25], ["O", "12i", 0.015, 0.3528, 0.1327]], "relaxed_in": "r²SCAN+U (U = 2.3 eV on Co)", "starting_structure": "a calculated one from the Alexandria database"}, "values": {"band_gap_eV": 2.35, "gap_type": "indirect", "valence_top_at": "M", "conduction_bottom_at": "Γ", "least_direct_gap_eV": 2.39, "least_direct_gap_at": "M", "band_gap_with_spin_orbit_eV": null, "sizes_of_the_largest_moments_within_atomic_spheres_μB": {"Pu": 1.38, "O": 0.1}}, "ground_state": {"method": "r²SCAN+U", "program": "dft", "energy_above_hull_meV_per_atom": 123, "band_gap_eV": 1.25, "band_gap_with_spin_orbit_eV": 0.93, "magnetic_order": "ferromagnetic", "kind_of_order_is_decided_in_this_method": false}, "notes_on_the_results": {"notes": ["Both edges belong to the majority spin.", "HSE06 with spin–orbit coupling isn't set up here for magnets. The change that the coupling makes in r²SCAN+U would leave a gap of 2.03 eV, but what it does to this partly filled shell there needn't hold in HSE06.", "The remaining notes are on the crystal's structure and ground state.", "The ground state's moments on plutonium are the spins alone, without the orbital moments that spin–orbit coupling brings. The real moments on plutonium, and their order, may be quite different, or they may vanish.", "The magnetic order is undecided, since the lowest states are too close to rank with confidence.", "The gap depends on the order: in r²SCAN+U and on the same k-points, another state, with opposed spins and no net moment, has a gap that is 0.07 eV wider."]}, "run_times": {"this_property": ["HSE06 single point with band energies (18 atoms, 48 k-points, bands at 3 k-points, spin-polarised): 2.9 min on 16 vCPUs (AMD EPYC).", "PBEsol+U single point, 6 runs (18 atoms, 18 k-points, spin-polarised): 28 s to 2.4 min each on 4 vCPUs (Intel Xeon), summing to 8.4 min.", "PBEsol+U search for the lowest filling of the orbitals (18 atoms, 18 k-points, spin-polarised, light settings): 5.1 min on 4 vCPUs (Intel Xeon).", "HSE06 single point (18 atoms, 48 k-points, spin-polarised): 2.2 min on 16 vCPUs (Intel Xeon).", "Together these used 2.3 vCPU-hours."]}}